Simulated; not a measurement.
{"formula": "Cr2BrCl3", "space_group": "Pm", "property": "Bader charges", "method": {"name": "r²SCAN+U+rVV10 (U = 1 eV on Cr), with Bader's analysis of the density", "program": "our DFT code", "known_error": "In our tests on over 100 crystals, our DFT code's and VASP's mean charges of an element differed by 0.01 e in the median, and by about 0.3 e at most, in perchlorates, where our DFT code's match a calculation with all the electrons."}, "notes": ["A Bader charge is not an oxidation state: in a salt it's usually smaller, and in an alloy it also counts how the atoms share the space.", "Our own script averages the atoms' charges, and gives any maximum of the density on a bond between two like atoms of a non-metal or metalloid to those atoms.", "The remaining notes are on the crystal's structure and ground state.", "In our tests on five chlorides and bromides, the gap in r²SCAN with a U was up to 1.5 eV too narrow.", "r²SCAN+U+rVV10 can choose the wrong magnetic order, or give one to a crystal that really has none."], "caution": "The crystal's structure or ground state is in some doubt; see the notes after the results.", "structure": {"cell": {"a": 6.615, "b": 3.492, "c": 7.142, "beta": 120.11}, "sites": [["Cr", "1a", 0, 0, 0], ["Cr", "1b", 0.5008, 0.5, 0.5061], ["Br", "1a", 0.5168, 0, 0.2586], ["Cl", "1a", 0.4937, 0, 0.7333], ["Cl", "1b", 0.9997, 0.5, 0.7684], ["Cl", "1b", 0.9993, 0.5, 0.2312]], "relaxed_in": "r²SCAN+U+rVV10 (U = 1 eV on Cr)", "starting_structure": "a calculated one from the Open Quantum Materials Database"}, "values": {"mean_charges_e": {"Cr": 1.34, "Br": -0.61, "Cl": -0.69}, "mean_basin_volumes_Å3": {"Cr": 12.0, "Br": 32.3, "Cl": 28.7}}, "ground_state": {"method": "r²SCAN+U+rVV10", "program": "our DFT code", "energy_above_hull_meV_per_atom": 5, "magnetic_order": "antiferromagnetic"}, "notes_on_the_results": {"notes": ["The remaining notes are on the crystal's structure and ground state.", "In its magnetic order, a distortion strains the crystal by up to 0.5%, which is averaged out in the structure that is given."]}, "run_times": {"this_property": ["Our DFT code, r²SCAN+U+rVV10 single point with Bader charges (12 atoms, 144 k-points, spin-polarised): 77 s on 16 vCPUs (Intel Xeon)."]}}